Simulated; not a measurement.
{"conductor": "WSi2 (C11b)", "fault": "a fault with a vector of about [0 -0.15 0.33], which began as the W-rich antiphase boundary on (0 0 1), with the vector 1/3[0 0 1]", "series": ["Planar faults in WSi2 (C11b)", "The transition-metal-rich antiphase boundary on (0 0 1), with the vector 1/3[0 0 1], in C11b conductors"], "method_of_the_energies": "Plane-wave PAW DFT in our DFT code, at 0 K, without vibrations or spin–orbit coupling. The periodic cell has 37 atoms, and two faults about 24 Å apart, which an inversion makes alike. r²SCAN relaxed its atoms (to 0.015 eV/Å, on a coarser mesh, and without the program's test for saddles) and its third vector. The energies are single points on a mesh of 578 k-points in the whole zone, in a single layer along the normal, with a Gaussian smearing of 0.15 eV extrapolated to none, and with the search for lower electronic states on. Those in PBEsol and RPBE are on r²SCAN's structures, scaled evenly to each method's own bulk volume. The plane waves fade out smoothly around 450 eV in r²SCAN, 450 eV in PBEsol and 450 eV in RPBE. The fault's energy is the excess over the perfect crystal, on the same k-points in the plane, so that much of their error cancels. This fault is off the crystal's composition, so its energy depends on the chemical potential of Si. It's given at that of elemental Si, the highest possible, at which the compound needn't be stable. It falls by 1.55 J/m² for each eV by which that potential is lower.", "method_of_the_resistance": "Landauer transmission at zero bias between two semi-infinite perfect crystals, from plane-wave PAW DFT in our DFT code, in r²SCAN, PBEsol, LAK (the meta-GGA of Lebeda, Aschebrock and Kümmel) and PBEsol+SOC (with spin–orbit coupling), all on one structure. The junction's potential comes from a slab of 57 atoms, with about 25 Å or more of each crystal, k-points that span 38 Å or more, a Gaussian smearing of 0.1 eV and no search for lower electronic states. The program then solved that slab again with Fermi–Dirac occupations at 300 K, on k-points that it chose for an error of 2% in the resistance (2916 inequivalent ones in r²SCAN, where the table of runs counts the first run's). Each crystal's potential comes from a bulk run of its own. The plane waves fade out smoothly around 330 eV in r²SCAN, 330 eV in PBEsol, 570 eV in LAK and 330 eV in PBEsol+SOC. The conductance per area, G, is averaged over the electrons' energies at 300 K, with the atoms at rest, and is summed over 1,122 inequivalent k-points in r²SCAN, which the program refined. With G₁ and G₂ the perfect crystals' ballistic conductances, the specific resistance is 1/G − (1/G₁ + 1/G₂)/2, a formula that takes the arriving electrons' directions to be randomised. 1 fΩ m² is 10⁻¹⁵ Ω m². The junction is one fault of the periodic cell, cut midway to the next on each side, and not relaxed again.", "structure_found_by": "The crystal above a plane was moved by the vector, which has a part along the normal, so that atomic layers are missing or doubled there. The plane's place was chosen to leave it W-rich. r²SCAN relaxed that from a shaken start, in its smallest repeat. So it's the sharp fault, with no search for a wider or rebuilt one.", "tests": "For four faults in Cu, Ru and NiAl, a cell about 1.5 times as long, on finer meshes, changed the energy by under 1% and the resistance by under 3%. On 15 ordered grain boundaries in 11 conductors, 25 Å of each crystal in the slab changed the resistance by at most 0.5%. As a second code, SIESTA with TBtrans repeated 21 of our smaller general boundaries and faults in PBEsol, on the same structures and by the same formula. Of those, 9 had guests, and all were drawn at random. Our DFT code's whole resistance differed from SIESTA's by a median 0.9%, and by at most 19%.", "lab_check": "We found no usable measurement of the resistance of a boundary or fault in such a compound. On elemental metals' clean boundaries this method missed its lab check, as in earlier studies, since real polycrystals resisted up to several times as much. These energies haven't been compared with measurements.", "geometry": {"r²SCAN_lattice_constants_A": [3.212, 3.212, 7.804], "further_slide_as_it_relaxed_A": 0.5, "Si_atoms_beyond_the_formula's_per_nm2": -9.7}, "doubts": ["Some of these results are doubtful; see the notes after them."], "energy_at_the_chemical_potential_of_elemental_Si_J_m2": {"r²SCAN": 2.411, "PBEsol": 2.534, "RPBE": 2.093}, "resistance": {"r²SCAN": {"specific_resistance_fOhm_m2": 7.73, "conductance_per_fOhm_m2": 0.06625, "perfect_crystal's_ballistic_conductance_per_fOhm_m2": 0.136, "percent_of_channels_reflected": 51.2, "program's_estimate_of_the_k_sum's_error_in_the_conductance_percent": 1.1}, "PBEsol": {"specific_resistance_fOhm_m2": 7.59, "conductance_per_fOhm_m2": 0.07018, "perfect_crystal's_ballistic_conductance_per_fOhm_m2": 0.15, "percent_of_channels_reflected": 53.2, "program's_estimate_of_the_k_sum's_error_in_the_conductance_percent": 1.1}, "LAK": {"specific_resistance_fOhm_m2": 7.58, "conductance_per_fOhm_m2": 0.06463, "perfect_crystal's_ballistic_conductance_per_fOhm_m2": 0.127, "percent_of_channels_reflected": 49.0, "program's_estimate_of_the_k_sum's_error_in_the_conductance_percent": 1.6}, "PBEsol+SOC": {"specific_resistance_fOhm_m2": 8.3, "conductance_per_fOhm_m2": 0.06623, "perfect_crystal's_ballistic_conductance_per_fOhm_m2": 0.147, "percent_of_channels_reflected": 55.0, "program's_estimate_of_the_k_sum's_error_in_the_conductance_percent": 1.3}}, "its_range_across_methods_as_percent_of_their_mean": 9.2, "resistivity_that_one_such_fault_across_a_line_every_10_nm_would_add_uOhm_cm": {"r²SCAN": 77.3, "PBEsol": 75.9, "LAK": 75.8, "PBEsol+SOC": 83.0}, "copper_by_the_same_methods": {"of": "the mean of six asymmetric high-angle grain boundaries", "specific_resistance_fOhm_m2": {"r²SCAN": 0.185, "PBEsol": 0.184, "LAK": 0.19}, "this_one's_over_that": {"r²SCAN": 42, "PBEsol": 41, "LAK": 40}}, "the_fault": {"about": "In r²SCAN, against the perfect crystal with as many atoms, so that the excess volume and the changes in pairs include the change of composition. An atom is disturbed if its dozen or so nearest neighbours lie, as a root mean square, over 0.26 Å from their places on either side, where one of the wrong element counts as missing.", "repeat's_area_A2": 10.3, "excess_volume_A3_per_A2": 0.34, "disturbed_atoms_per_nm2": 29.1, "thickness_of_their_layer_A": 2.9, "change_in_pairs_within_2.92_A_per_nm2": {"Si–Si": -22.6, "Si–W": 12.9, "W–W": 0.0}, "shortest_distances_A": {"Si–Si": {"here": 2.59, "in_the_bulk": 2.58}, "Si–W": {"here": 2.57, "in_the_bulk": 2.61}, "W–W": {"here": 2.97, "in_the_bulk": 3.21}}, "roomiest_hole's_distance_to_its_atoms_A": {"here": 1.77, "in_the_bulk": 1.74}}, "structure": {"repeat_in_the_plane_A": [[3.2116, 0.0, 0.0], [0.0, 3.2116, 0.0]], "lower_crystal": {"fills_the_heights_below_A": -0.644, "vectors_A": [[0.0, 3.2116, 0.0], [-3.2116, 0.0, 0.0], [1.6058, -1.6058, 3.9019]], "atoms_A": [["W", 0.0, 0.0, 0.0], ["Si", 0.0, 0.0, 2.613], ["Si", 0.0, 0.0, 5.191]]}, "atoms_between_A": [["W", 0.0, 0.0, 0.0], ["Si", 1.606, 1.606, 1.293], ["Si", 0.001, 0.0, 2.618], ["W", 1.607, 1.606, 3.902], ["Si", 0.002, 0.0, 5.206], ["Si", 1.609, 1.606, 6.529], ["W", 0.003, 0.0, 7.807], ["Si", 1.612, 1.606, 9.122], ["Si", 0.019, 0.0, 10.465], ["W", 1.618, 1.606, 11.712], ["Si", 0.25, 0.002, 13.18], ["W", 2.084, 1.61, 14.64], ["Si", 0.471, 0.004, 15.889], ["Si", 2.091, 1.61, 17.232], ["W", 0.487, 0.004, 18.545], ["Si", 2.093, 1.61, 19.826], ["Si", 0.489, 0.004, 21.15], ["W", 2.095, 1.61, 22.45], ["Si", 0.49, 0.004, 23.739]], "upper_crystal": {"fills_the_heights_above_A": 24.401, "vectors_A": [[0.0, 3.2116, 0.0], [-3.2116, 0.0, 0.0], [1.6058, -1.6058, 3.9019]], "atoms_A": [["W", 3.702, 3.215, 18.549], ["Si", 3.702, 3.215, 21.162], ["Si", 3.702, 3.215, 23.739]]}}, "notes_on_the_results": {"doubts": ["Its two sides slid by a further 0.5 Å, so its vector is now about [0 -0.15 0.33] in the conventional cell's three vectors, and its values aren't those of the ideal antiphase boundary.", "In r²SCAN, PBEsol, LAK and PBEsol+SOC: a crystal has few channels. "]}, "run_times": ["r²SCAN relaxation of the bulk, in our DFT code (3 atoms): 50 s on 16 vCPUs (AMD EPYC).", "r²SCAN relaxation of the faulted cell, in our DFT code (37 atoms): 121 s on 16 vCPUs (AMD EPYC).", "r²SCAN single points of the grains' perfect crystals, in our DFT code, 2 runs (3 atoms): 22 to 197 s each on 16 vCPUs (Intel Xeon, Intel Xeon 6975P-C).", "r²SCAN single point of the bicrystal, in our DFT code (37 atoms): 514 s on 16 vCPUs (AMD EPYC 9755).", "PBEsol relaxation of the bulk, in our DFT code, 2 runs (2 to 3 atoms): 7 to 18 s each on one H200.", "PBEsol single point of the bicrystal, in our DFT code (37 atoms): 254 s on 16 vCPUs (Intel Xeon 6975P-C).", "PBEsol single points of the grains' perfect crystals, in our DFT code (3 atoms): 98 s on 16 vCPUs (Intel Xeon 6975P-C).", "RPBE relaxation of the bulk, in our DFT code, 2 runs (2 to 3 atoms): 6 to 15 s each on one H200.", "RPBE single point of the bicrystal, in our DFT code (37 atoms): 558 s on 16 vCPUs (Intel Xeon Platinum 8488C).", "RPBE single points of the grains' perfect crystals, in our DFT code (3 atoms): 164 s on 16 vCPUs (AMD EPYC 9755).", "r²SCAN relaxation of the bulk, in our DFT code (2 atoms): 6 s on one H200.", "r²SCAN single point of elemental Si, in our DFT code (2 atoms): 7 s on one H100.", "PBEsol single point of elemental Si, in our DFT code (2 atoms): 8 s on one H200.", "RPBE single point of elemental Si, in our DFT code (2 atoms): 7 s on one H200.", "r²SCAN transmission in our DFT code (57 atoms): 14,748 s on 32 vCPUs (AMD EPYC).", "PBEsol transmission in our DFT code (57 atoms): 9,842 s on 32 vCPUs (AMD EPYC).", "LAK transmission in our DFT code (57 atoms): 26,279 s on 32 vCPUs (AMD EPYC).", "PBEsol+SOC transmission in our DFT code (57 atoms): 4,648 s on one H100."]}